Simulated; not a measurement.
{"formula": "SrTi(PO4)2", "space_group": "C2/m", "property": "electronic permittivity and Born charges", "method": {"name": "HSE06 perturbation theory, with the ions held, on the structure from r²SCAN", "program": "dft", "known_error": "In our tests of HSE06 on 19 crystals without moments, the electronic permittivity was typically 2% from the measured one, and at worst 35% too low."}, "notes": ["The indices and the reflectance, at normal incidence, hold well below the gap and above the vibrations, and the polarisability is by Clausius and Mossotti's relation. A single permittivity is a mean over directions, and the single index and the reflectance follow from the mean electronic permittivity. The principal indices are listed lowest first, and the birefringence is their spread.", "Tensors have x along a and y in the plane of a and b, and a Born tensor is that of the atom at its site's listed position, with a row for each direction of the field. An element's sites are numbered in the structure's order.", "The structure's stability wasn't tested in HSE06.", "The remaining notes are on the crystal's structure and ground state.", "In a wide-gap oxide of Ti, V, Nb, Ta, Mo or W, the gap in r²SCAN is typically 0 to 15% below the measured edge of absorption, by our tests."], "structure": {"cell": {"a": 8.115, "b": 5.209, "c": 7.36, "beta": 93.5}, "sites": [["Sr", "2a", 0, 0, 0], ["Ti", "2c", 0, 0, 0.5], ["P", "4i", 0.3653, 0, 0.7183], ["O", "4i", 0.228, 0, 0.5654], ["O", "4i", 0.3053, 0, 0.908], ["O", "8j", 0.0269, 0.2581, 0.308]], "relaxed_in": "r²SCAN", "starting_structure": "a calculated one from the Materials Project"}, "values": {"electronic_permittivity": 3.13, "refractive_index": 1.77, "principal_refractive_indices": [1.726, 1.776, 1.802], "birefringence": 0.076, "reflectance_below_the_gap": 0.077, "electronic_polarisability_Å3_per_formula_unit": 15.4, "electronic_permittivity_tensor": [[3.24, 0, 0.05], [0, 3.15, 0], [0.05, 0, 2.99]], "born_charges_e": [{"site": "Sr", "mean": 2.62, "tensor": [[2.39, 0, 0.09], [0, 2.3, 0], [-0.23, 0, 3.16]]}, {"site": "Ti", "mean": 5.46, "tensor": [[6.32, 0, -1.01], [0, 5.58, 0], [0.88, 0, 4.5]]}, {"site": "P", "mean": 4.2, "tensor": [[4.42, 0, 0.92], [0, 4.6, 0], [-0.36, 0, 3.58]]}, {"site": "O1", "mean": -2.17, "tensor": [[-3.86, 0, -1.42], [0, -1.13, 0], [-1.06, 0, -1.53]]}, {"site": "O2", "mean": -1.74, "tensor": [[-1.67, 0, 0.15], [0, -1.4, 0], [0.51, 0, -2.16]]}, {"site": "O3", "mean": -2.16, "tensor": [[-1.62, -0.99, 0.4], [-0.94, -3.0, 0.93], [0.29, 0.58, -1.86]]}]}, "ground_state": {"method": "r²SCAN", "program": "dft", "energy_above_hull_meV_per_atom": 0, "magnetic_order": "none"}, "run_times": {"this_property": ["HSE06 single point (12 atoms, 18 k-points): 6 s on 16 vCPUs (AMD EPYC).", "HSE06 DFPT permittivity and Born charges with their ground state (12 atoms, 18 k-points, further k-points of its own for the field's response): 27 s on 16 vCPUs (AMD EPYC).", "Together these used 8.8 vCPU-minutes."]}}